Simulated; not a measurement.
{"formula": "LaFeCoAs2", "space_group": "I-4m2", "property": "Bader charges", "method": {"name": "r²SCAN, with Bader's analysis of the density", "program": "our DFT code", "known_error": "In our tests on over 100 crystals, our DFT code's and VASP's mean charges of an element differed by 0.01 e in the median, and by about 0.3 e at most, in perchlorates, where our DFT code's match a calculation with all the electrons."}, "notes": ["A Bader charge is not an oxidation state: in a salt it's usually smaller, and in an alloy it also counts how the atoms share the space.", "Our own script averages the atoms' charges, and gives any maximum of the density on a bond between two like atoms of a non-metal or metalloid to those atoms.", "Electrons between the atoms, as in an electride, count as an atom's unless the density has a maximum there.", "The remaining notes are on the crystal's structure and ground state.", "r²SCAN puts the magnetic metals Cr, Fe and Co too low in energy beside many of their compounds, so one that has been made can seem unstable, most of all where that element is among its competing phases.", "r²SCAN can give a metal moments that are too large, or that the real one lacks, and can choose the wrong order."], "values": {"mean_charges_e": {"La": 1.52, "Fe": 0.39, "Co": 0.12, "As": -1.01}, "mean_basin_volumes_Å3": {"La": 22.3, "Fe": 12.4, "Co": 13.0, "As": 21.9}}, "structure": {"cell": {"a": 3.971, "c": 11.608}, "sites": [["La", "2a", 0, 0, 0], ["Fe", "2c", 0, 0.5, 0.25], ["Co", "2d", 0, 0.5, 0.75], ["As", "4e", 0, 0, 0.3609]], "relaxed_in": "r²SCAN", "starting_structure": "a calculated one from the Alexandria database"}, "ground_state": {"method": "r²SCAN", "program": "our DFT code", "energy_above_hull_meV_per_atom": 170, "magnetic_order": "antiferromagnetic"}, "run_times": {"this_property": ["Our DFT code, r²SCAN single point with Bader charges (10 atoms, 576 k-points, spin-polarised): 94 s on 16 vCPUs (AMD EPYC)."]}}